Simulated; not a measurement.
{"formula": "GeP", "space_group": "Cmc2_1", "property": "band gap", "method": {"name": "HSE06, without phonons or spin–orbit coupling, but for the values that name the coupling", "program": "dft", "known_error": "In our tests on 150 semiconductors to which it gave 1 to 4 eV, HSE06 missed the measured gap by 0.3 eV on average, and was up to about 1 eV too narrow in ionic ones."}, "notes": ["HSE06's band edges were sought on its k-mesh, at points where the ground state's bands lie at or near their edges, and where its own levels pointed to a narrower gap. So a place that symmetry doesn't fix is usually taken from those bands, and is only rough.", "Coordinates of k are in the reciprocal axes of the conventional cell."], "structure": {"cell": {"a": 3.617, "b": 21.302, "c": 13.703}, "sites": [["Ge", "4a", 0, 0.0598, 0], ["Ge", "4a", 0, 0.1712, 0.043], ["Ge", "4a", 0, 0.2016, 0.6181], ["Ge", "4a", 0, 0.2044, 0.4392], ["Ge", "4a", 0, 0.4325, 0.9241], ["Ge", "4a", 0, 0.4353, 0.1033], ["P", "4a", 0, 0.0002, 0.6464], ["P", "4a", 0, 0.1138, 0.3431], ["P", "4a", 0, 0.2311, 0.8967], ["P", "4a", 0, 0.3094, 0.6483], ["P", "4a", 0, 0.3447, 0.1993], ["P", "4a", 0, 0.4597, 0.3945]], "relaxed_in": "r²SCAN+rVV10", "starting_structure": "a guess, made by putting other elements into another crystal's structure, and relaxing or resizing it with learned potentials"}, "values": {"band_gap_eV": 1.41, "gap_type": "indirect", "valence_top_at": "near k = (0.07, 0.11, 0)", "conduction_bottom_at": "near k = (0.42, 0, 0)", "least_direct_gap_eV": 1.75, "least_direct_gap_at": "Γ", "band_gap_with_spin_orbit_eV": 1.4}, "measured": ["Measured on GeP (C2/m): band gap 0.9 eV."], "ground_state": {"method": "r²SCAN+rVV10", "program": "dft", "energy_above_hull_meV_per_atom": 0, "band_gap_eV": 0.96, "magnetic_order": "none"}, "notes_on_the_results": {"notes": ["The gap with spin–orbit coupling is HSE06's, less the 0.01 eV that the coupling takes from the gap in r²SCAN on this structure."]}, "run_times": {"this_property": ["HSE06 single point with band energies (24 atoms, 40 k-points, bands at 6 k-points): 1.8 min on 32 vCPUs (Intel Xeon).", "r²SCAN single point (24 atoms, 20 k-points): 22 s on 4 vCPUs (Intel Xeon).", "r²SCAN single point (24 atoms, 80 k-points): 16 s on 16 vCPUs (AMD EPYC).", "r²SCAN single point with band energies, 2 runs (24 atoms, 20 k-points): 12 s (bands at 14 k-points) and 21 s (bands at 66 k-points) on 16 vCPUs (AMD EPYC).", "r²SCAN single point with band energies (24 atoms, 20 k-points, bands at 8 k-points): 50 s on 4 vCPUs (Intel Xeon).", "r²SCAN+SOC single point with band energies (24 atoms, 20 k-points, with a search for the band edges over many further k-points): 2.5 min on 16 vCPUs (Intel Xeon).", "Together these used 1.9 vCPU-hours.", "Of these, the runs added for a study of the band edges with spin–orbit coupling (methods run: r²SCAN, r²SCAN+SOC) used 57 vCPU-minutes.", "A calculation may also rest on runs that weren't added for it."]}}